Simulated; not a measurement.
{"formula": "Zr3TiCo3", "space_group": "C2/m", "property": "relaxed structure and formation energy", "method": {"name": "r²SCAN", "program": "dft", "known_error": "On magnetic metals in our tests, it missed measured formation enthalpies by 0.08 eV per atom and volumes by 2% on average. Its competing phases and elements may have used any of our builds. Put on one zero, their energies agreed within 0.13 meV per atom in nine of ten, but about one magnetic run in fifty ended in another state."}, "notes": ["A learned potential took the relaxation's first steps, and DFT finished it. No distortion of lower symmetry was looked for, except any that an order of spins or orbitals brings, so the crystal may be unstable against one.", "The hull is built from a list of measured and predicted phases of these elements, in the same method. Most of those were relaxed by a learned potential and then loosely by DFT, which in a few left the potential's cell as it was.", "In our tests the cohesive energies of 22 transition metals missed by 0.4 eV per atom on average, and a compound carries its elements' errors in proportion.", "The states at the Fermi level are averaged over about 0.1 eV.", "A label such as Zr1 counts that element's sites, in the structure's order.", "The formation energy is relative to ω-Zr (lower in r²SCAN than its usual form), ω-Ti (lower in r²SCAN than its usual form) and ferromagnetic fcc Co (lower in r²SCAN than its usual form).", "Our list of phases has no other structure of this formula, so none was compared.", "r²SCAN puts the magnetic metals Cr, Fe and Co too low in energy beside many of their compounds, so one that has been made can seem unstable, most of all where that element is among its competing phases. In our tests, the formation energies of CoSb, Co₂P, Zr₂Co, HfCo₂, FeGe, FeSi and Cr₃Si lay about 0.1 to 0.2 eV per atom above measured ones, but those of Pt's alloys with Cr or Fe (CrPt₃, FePt, FePt₃ and Fe₃Pt) lay about as far below.", "r²SCAN can give a metal moments that are too large, or that the real one lacks, and can choose the wrong order."], "structure": {"cell": {"a": 9.814, "b": 4.117, "c": 12.05, "beta": 109.27}, "sites": [["Zr", "4i", 0.0016, 0, 0.1343], ["Zr", "4i", 0.1168, 0, 0.4249], ["Zr", "4i", 0.2248, 0, 0.7107], ["Ti", "4i", 0.2827, 0, 0.0933], ["Co", "4i", 0.3675, 0, 0.9365], ["Co", "4i", 0.3875, 0, 0.4286], ["Co", "4i", 0.4973, 0, 0.2768]], "relaxed_in": "r²SCAN", "before_relaxation": {"source": "a calculated one from the Alexandria database", "space_group": "C2/m", "cell": {"a": 9.843, "b": 4.111, "c": 12.175, "beta": 109.31}, "sites": [["Zr", "4i", 0.0003, 0, 0.1351], ["Zr", "4i", 0.1163, 0, 0.4258], ["Zr", "4i", 0.2259, 0, 0.7108], ["Ti", "4i", 0.2799, 0, 0.0931], ["Co", "4i", 0.3687, 0, 0.9385], ["Co", "4i", 0.3843, 0, 0.4274], ["Co", "4i", 0.4938, 0, 0.2752]]}}, "values": {"formation_energy_eV_per_atom": -0.179, "energy_above_hull_meV_per_atom": 119, "cohesive_energy_eV_per_atom": 5.31, "band_gap_eV": 0.0, "states_at_fermi_level_per_eV_per_atom": 0.71, "unenhanced_sommerfeld_coefficient_mJ_per_K2_per_mol_of_atoms": 1.67, "density_g_per_cm3": 7.2, "volume_Å3_per_atom": 16.41, "magnetic_order": "antiferromagnetic", "kind_of_order_is_decided_in_this_method": true, "net_moment_μB_per_formula_unit": 0.0, "dimensions_of_bonding": 3, "is_polar": false, "nearest_neighbours_Å": {"Ti–Co": 2.3, "Co–Co": 2.31, "Zr–Co": 2.62}, "neighbours": {"Zr1": "6 Co (2 at 2.69, 2 at 2.71 and 2 at 3.09 Å), 4 Ti (2 at 2.90, 1 at 2.96 and 1 at 3.20 Å) and 5 Zr at 3.23 to 3.41 Å", "Zr2": "7 Co (1 at 2.64, 4 at 2.72 and 2 at 3.06 Å) and 8 Zr at 3.21 to 3.36 Å", "Zr3": "6 Co (4 at 2.62 to 2.68 and 2 at 3.04 Å), 2 Ti at 3.15 Å and 7 Zr at 3.21 to 3.41 Å", "Ti": "4 Co (1 at 2.30, 2 at 2.49 and 1 at 2.50 Å), 6 Zr at 2.90 to 3.20 Å and 2 Ti at 2.96 Å", "Co1": "3 Ti (1 at 2.30 and 2 at 2.49 Å), 1 Co at 2.55 Å and 5 Zr (1 at 2.62, 2 at 2.71 and 2 at 3.09 Å)", "Co2": "2 Co at 2.31 and 2.41 Å and 7 Zr (5 at 2.64 to 2.72 and 2 at 3.06 Å)", "Co3": "1 Co at 2.41 Å, 1 Ti at 2.50 Å and 7 Zr at 2.68 to 3.04 Å"}, "lowest_mixture_of_other_formulas": [{"formula": "ZrCo", "space_group": "Pm-3m", "share_of_atoms": 0.571, "formation_energy_eV_per_atom": -0.318, "structure_is_from": "the Materials Project"}, {"formula": "TiCo", "space_group": "Pm-3m", "share_of_atoms": 0.286, "formation_energy_eV_per_atom": -0.408, "structure_is_from": "the Materials Project"}, {"formula": "Zr", "share_of_atoms": 0.143}], "energy_above_that_mixture_meV_per_atom": 119}, "run_times": {"relaxation_and_ground_state": ["The learned potential PET-OMat, first guess at the structure, which DFT may not use (14 atoms): 7 s on 4 vCPUs (AMD EPYC).", "r²SCAN single point, 2 runs (14 atoms): 12 s (144 k-points, light settings) and 34 s (48 k-points, spin-polarised) on 4 vCPUs (AMD EPYC).", "r²SCAN single point, 14 runs (spin-polarised): from 17 s (14 atoms, 162 k-points, light settings) to 99 s (28 atoms, 96 k-points, light settings) on 16 vCPUs, summing to 11 min.", "r²SCAN relaxation, 2 runs (spin-polarised): 86 s (14 atoms, 180 k-points, 10 steps) and 98 s (28 atoms, 108 k-points, 6 steps) on 16 vCPUs (AMD EPYC).", "r²SCAN single point (28 atoms, 81 k-points, spin-polarised, light settings): 1.9 min on 16 vCPUs (AMD EPYC).", "r²SCAN single point with band energies (28 atoms, 225 k-points, bands at 177 k-points, spin-polarised): 2.1 min on 16 vCPUs (AMD EPYC).", "Together these used 5.0 vCPU-hours."]}}